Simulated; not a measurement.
{"formula": "Cu2IrO6", "space_group": "Pnnm", "property": "orbital make-up of the electronic states", "method": {"name": "r²SCAN, with Löwdin's projections of the states", "program": "our DFT code", "known_error": "In our tests on 61 crystals, our DFT code and VASP agreed within 0.05 eV on a centre and 1 point on a share nine times in ten, but another choice of orbitals often changes a share by 10 to 60% of itself, and typically moves a centre by 0.1 eV, or by 0.3 for an early metal's d and 0.7 for a metal's p."}, "notes": ["Our DFT code projects the states on free atoms' orbitals, made orthogonal by Löwdin's method, and our own script averages over energy, so counts and shares are approximate.", "A shell's centre is the mean energy of the middle 80% of its filled states, over all its element's atoms, and its marks are the means around their 10% and 90% points. Its count includes its share of the bonds, so a formally empty shell has one too.", "What a shell has below the lowest energy that is counted, as in the 2s bands of N, O and F, is left out, so its count can be short.", "Energies are from the Fermi level, and states are counted down to −12 eV. A shell may have gaps between its marks, so its centre is a mean and needn't be a level. Weight in a distant band can pull a mark far out, and the centre too.", "Densities of states are of both spins, and are converged to about 5%, except beside narrow peaks and in dips. Those at the Fermi level are averaged over about 0.1 eV, so beside a steep edge they take in its tail.", "The rest of the states lies in shells that aren't named, such as most elements' outer s, or in no orbital, as between the atoms. Most metals' empty p shells aren't projected on, so their neighbours' counts and shares take in part of that weight.", "These states are calculated without spin–orbit coupling, which would split Ir 5d.", "The remaining notes are on the crystal's structure and ground state.", "r²SCAN binds monovalent Cu in oxides too weakly against divalent Cu and the metal, by about 0.1 eV for each Cu atom in our test against measurement. So it makes Cu₂O unstable against CuO and Cu, though the real one is stable."], "caution": "The crystal's structure or ground state is in some doubt; see the notes after the results.", "values": {"filled_shells": {"Cu 3d": {"electrons_per_atom": 9.0, "centre_eV": -3.13, "lower_mark_eV": -5.7, "upper_mark_eV": -1.0}, "Ir 5d": {"electrons_per_atom": 6.1, "centre_eV": -4.94, "lower_mark_eV": -7.6, "upper_mark_eV": -0.8}, "O 2p": {"electrons_per_atom": 4.8, "centre_eV": -3.74, "lower_mark_eV": -7.0, "upper_mark_eV": -0.9}}, "states_at_the_fermi_level_per_eV_per_atom": 0.51, "mean_states_per_eV_per_atom_in_ranges_from_the_fermi_level": {"−1.5 to 0 eV": 0.74, "−0.3 to 0 eV": 0.46, "0 to 0.3 eV": 0.36, "0 to 1.5 eV": 0.52}, "shares_at_the_fermi_level_percent": {"O 2p": 52, "Cu 3d": 28, "Ir 5d": 17, "the rest": 4}, "states_at_the_fermi_level_per_eV_per_atom_of_its_element": {"Cu 3d": 0.64, "Ir 5d": 0.77, "O 2p": 0.4}}, "structure": {"cell": {"a": 4.377, "b": 5.331, "c": 8.04}, "sites": [["Cu", "4e", 0, 0, 0.1823], ["Ir", "2c", 0, 0.5, 0], ["O", "4g", 0.2032, 0.1645, 0], ["O", "8h", 0.2446, 0.6491, 0.164]], "relaxed_in": "r²SCAN", "starting_structure": "a calculated one from the Alexandria database"}, "ground_state": {"method": "r²SCAN", "program": "our DFT code", "energy_above_hull_meV_per_atom": 118, "magnetic_order": "none"}, "notes_on_the_results": {"notes": ["Within 1.5 eV of the Fermi level the density of states, per eV and atom and averaged over about 0.1 eV, is highest (1.14) at −0.90 eV. Within 1.5 eV of the Fermi level it is lowest (0.039) at the upper end of that range.", "The remaining notes are on the crystal's structure and ground state.", "By the formula's charges, there are holes on its Cu or its anions, which r²SCAN may spread too far. So the real crystal may have moments or a gap, as most other salts with such holes do in our calculations."]}, "run_times": {"this_property": ["Our DFT code, r²SCAN single point with density of states (18 atoms, 280 k-points, 1,560-point k-mesh for the density of states): 34 s on 16 vCPUs (AMD EPYC)."]}}